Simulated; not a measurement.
{"material": "amorphous Sn₆₇In₂₄Zn₉ oxide", "nominal_atomic_percent": {"In": 8.6, "O": 64.16, "Sn": 24.01, "Zn": 3.23}, "how_its_cells_were_made": "The learned potential PET-MAD-S 1.6 cooled 6 melts of about 100 atoms (starting temperature 3400 to 3900 K) at 75 to 86 K/ps, with its pressure corrected to DFT's, to 45% of their starting temperature, and then to 300 K in a few ps. VASP, in r²SCAN+rVV10 without spin, then relaxed each glass's atoms and volume at 0 K. Springs kept the hot anions from pairing. So fast a quench leaves more disorder than a real glass has, and the composition may really crystallise or unmix.", "cell": "Number 5 of 6. One cell's values scatter about the glass's.", "atoms_in_the_cell": {"In": 8, "O": 63, "Sn": 24, "Zn": 3}, "structure": {"method": "A learned potential's quench, last relaxed in r²SCAN+rVV10 by our DFT code.", "cubic_cell_side_angstrom": 10.734, "positions_angstrom": {"In": [[10.52, 4.74, 4.86], [0.33, 1.6, 2.66], [4.62, 5.12, 9.57], [2.98, 9.56, 6.05], [0.44, 1.05, 5.79], [6.98, 2.88, 5.36], [0.7, 8.23, 8.24], [9.43, 3.33, 10.36]], "O": [[5.11, 9.6, 10.7], [2.58, 8.06, 1.34], [2.02, 0.57, 3.51], [7.2, 1.68, 7.05], [8.48, 10.01, 7.16], [9.53, 7.43, 1.58], [3.17, 7.67, 5.11], [8.76, 10.08, 1.4], [2.71, 0.06, 0.2], [0.54, 10.49, 1.37], [2.51, 4.05, 7.07], [7.2, 5.48, 2.06], [4.19, 9.37, 2.73], [0.21, 10.11, 9.21], [6.1, 9.33, 8.31], [6.66, 8.26, 1.61], [8.39, 8.93, 3.91], [7.02, 0.68, 4.68], [6.3, 3.3, 3.31], [9.05, 1.85, 2.58], [6.94, 8.16, 6.23], [6.57, 0.43, 1.98], [0.76, 9.29, 6.25], [4.86, 10.12, 5.45], [5.16, 1.58, 10.33], [4.82, 7.0, 10.26], [9.57, 7.3, 7.53], [4.14, 6.42, 2.45], [10.12, 0.01, 4.29], [4.65, 4.05, 0.85], [0.95, 2.76, 4.42], [8.0, 3.58, 8.89], [3.39, 3.98, 3.15], [8.45, 8.94, 9.89], [10.17, 1.68, 7.37], [4.62, 2.54, 5.49], [7.34, 4.75, 6.38], [9.65, 6.72, 4.34], [10.38, 4.58, 6.94], [7.33, 2.98, 0.74], [0.64, 3.04, 9.44], [4.68, 5.22, 5.22], [2.67, 1.46, 8.8], [9.88, 4.26, 1.42], [1.62, 2.45, 1.2], [5.05, 3.56, 8.3], [4.99, 0.88, 7.83], [2.56, 4.86, 10.01], [4.29, 1.45, 2.71], [4.54, 6.4, 7.5], [2.52, 1.06, 6.03], [7.51, 0.65, 9.59], [3.14, 9.27, 8.21], [1.1, 8.58, 3.4], [1.41, 5.63, 1.9], [8.76, 3.8, 4.34], [6.5, 6.58, 4.15], [0.5, 7.65, 10.26], [1.64, 5.67, 4.69], [9.89, 1.29, 10.41], [7.13, 6.39, 8.4], [10.07, 5.29, 9.5], [1.73, 6.49, 7.7]], "Sn": [[4.03, 0.03, 9.42], [7.99, 7.2, 2.87], [3.09, 2.23, 4.15], [1.1, 4.7, 8.49], [5.35, 5.1, 3.27], [6.16, 6.35, 6.16], [6.47, 10.46, 6.57], [10.29, 8.64, 4.7], [7.87, 8.24, 8.06], [9.29, 0.46, 8.6], [8.73, 5.26, 7.88], [2.26, 6.95, 3.19], [3.65, 2.37, 7.26], [2.99, 5.93, 6.19], [5.6, 2.25, 1.45], [4.67, 8.01, 1.25], [7.06, 9.94, 0.34], [1.19, 1.25, 10.21], [8.23, 3.75, 2.4], [2.37, 9.94, 2.06], [8.3, 0.12, 3.22], [10.16, 9.02, 0.44], [2.62, 4.2, 1.23], [6.48, 2.25, 8.87]], "Zn": [[10.6, 6.06, 0.66], [4.64, 8.02, 8.6], [5.28, 10.69, 3.62]]}}, "density": {"method": "The volume that VASP's r²SCAN+rVV10 gave after the learned potential's quench.", "known_error": "It was 4% from the measured density (root mean square) in 45 oxide glasses and dense films.", "g_per_cm3": 6.68}, "thermal_conductivity": {"method": "Calculated by the harmonic theory of Allen and Feldman, in r²SCAN+rVV10 without spin, by our plane-wave PAW DFT code. That relaxed the cell's atoms again at its volume, to 0.003 eV/Å, and found its force constants by perturbation theory, at 500 eV and Γ. They were interpolated to 4×4×4 wavevectors, with the long-ranged forces of the Born charges. A mode's diffusivity sums its couplings to the others by the heat flux, and we gave that sum's delta function a Gaussian's standard deviation of 1.1 meV, which is four spacings of the lower half of the modes. The modes have Bose–Einstein statistics, and the structure is frozen at every temperature. Anharmonicity, the long free paths of sound waves, any electrons' heat and a film's interfaces are left out.", "known_error": "It usually reads low, and it failed its check on films. For about 55 bulk oxide glasses at room temperature, it gave a median 0.8 of the measured value, and 0.65 to 1.1 for eight in ten. About a quarter of those were measured as diffusivities, which we multiplied by our own heat capacities. For 19 oxide and nitride films the median was 0.8 too, but that range was 0.5 to 1.6, and it predicted the changes between one laboratory's films no better than assuming none. In–Zn and In–Ga–Zn oxides read 0.45 to 0.75, and no oxide of Hf or Zr could be checked. Other temperatures are nearly unchecked, and the cold values can be much lower still, as Si₃N₄'s was at 100 K.", "at_300_k_w_per_m_k": 0.797, "along_x_y_and_z_at_300_k_w_per_m_k": [0.846, 0.789, 0.755], "by_temperature_w_per_m_k": {"100 K": 0.433, "150 K": 0.577, "200 K": 0.677, "250 K": 0.747, "300 K": 0.797, "400 K": 0.857, "500 K": 0.891, "600 K": 0.91}}, "dielectric_response": {"method": "Perturbation theory in r²SCAN+rVV10 by our DFT code, on a shifted 2×2×2 mesh, with the ions' part from the harmonic modes at Γ. One soft mode can dominate that part in a cell.", "known_error": "These weren't themselves checked against measurements. In 356 oxide cells both constants were a median 2% above those of a method in VASP, whose static constant erred by about 25% against measured oxides. That one was 1.6 to 1.8 times too high for five of nine films with much La or Zr, and only 0.4 to 0.6 of the four highest measured constants, those of Nb₂O₅, SrTa₂O₆, LaLuO₃ and a bismuth borate.", "electronic_dielectric_constant": 4.39, "static_dielectric_constant": 14.9, "mean_born_charges_e": {"In": 3.39, "O": -2.1, "Sn": 4.11, "Zn": 2.23}}, "run_times": ["r²SCAN+rVV10 relaxation, perturbation theory with a field and Allen–Feldman sums in our DFT code (98 atoms): 645 s on 16 vCPUs (AMD EPYC)."]}